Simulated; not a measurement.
{"formula": "C14H20Br3IN2", "space_group": "C2/c", "property": "Bader charges", "method": {"name": "r²SCAN+rVV10, with Bader's analysis of the density", "program": "our DFT code", "known_error": "In our tests on over 100 crystals, our DFT code's and VASP's mean charges of an element differed by 0.01 e in the median, and by about 0.3 e at most, in perchlorates, where our DFT code's match a calculation with all the electrons."}, "notes": ["Sites are numbered by element in the order of the structure's list, and are given only where an element's atoms differ by 0.05 e or more.", "A Bader charge is not an oxidation state: in a salt it's usually smaller, and in an alloy it also counts how the atoms share the space.", "Our own script averages the atoms' charges, and gives any maximum of the density on a bond between two like atoms of a non-metal or metalloid to those atoms.", "The values leave out spin–orbit coupling.", "The remaining notes are on the crystal's structure and ground state.", "In a crystal of molecules, the gap in r²SCAN+rVV10 was typically 35 to 45% narrower than by G₀W₀ in our tests.", "With spin–orbit coupling a gap in r²SCAN+rVV10 is usually too narrow, so it needn't be nearer the real one than the gap without."], "caution": "The crystal's structure or ground state is in some doubt; see the notes after the results.", "structure": {"cell": {"a": 13.876, "b": 10.853, "c": 13.398, "beta": 107.89}, "sites": [["C", "8f", 0.0579, 0.1435, 0.4844], ["C", "8f", 0.0482, 0.1854, 0.0633], ["C", "8f", 0.0947, 0.2741, 0.02], ["C", "8f", 0.1927, 0.311, 0.0744], ["C", "8f", 0.1967, 0.1693, 0.2122], ["C", "8f", 0.2563, 0.2406, 0.8293], ["C", "8f", 0.2556, 0.3918, 0.6854], ["H", "8f", 0.077, 0.1419, 0.5697], ["H", "8f", 0.0706, 0.0526, 0.4559], ["H", "8f", 0.0542, 0.3137, 0.9445], ["H", "8f", 0.0675, 0.0672, 0.1874], ["H", "8f", 0.1093, 0.2085, 0.4638], ["H", "8f", 0.1797, 0.2127, 0.7867], ["H", "8f", 0.1825, 0.4308, 0.6833], ["H", "8f", 0.1964, 0.0352, 0.3289], ["H", "8f", 0.2424, 0.3238, 0.6225], ["H", "8f", 0.2287, 0.3809, 0.0404], ["N", "8f", 0.1016, 0.1365, 0.1567], ["I", "4e", 0, 0.4366, 0.25], ["Br", "4e", 0, 0.9067, 0.25], ["Br", "8f", 0.187, 0.4318, 0.3945]], "relaxed_in": "r²SCAN+rVV10", "starting_structure": "a measured one from the Crystallography Open Database"}, "values": {"mean_charges_e": {"C": 0.13, "H": 0.12, "N": -1.36, "I": 0.15, "Br": -0.56}, "charges_of_unlike_sites_e": {"C1": -0.03, "C2": 0.47, "C3": 0.02, "C4": -0.03, "C5": 0.49, "C6": 0.02, "C7": -0.02, "H1": 0.07, "H2": 0.05, "H3": 0.1, "H4": 0.49, "H5": 0.08, "H6": 0.12, "H7": 0.07, "H8": 0.05, "H9": 0.08, "H10": 0.1, "Br1": -0.74, "Br2": -0.47}, "mean_basin_volumes_Å3": {"C": 10.3, "H": 6.2, "N": 13.8, "I": 46.4, "Br": 40.4}}, "ground_state": {"method": "r²SCAN+rVV10", "program": "our DFT code", "energy_above_hull_meV_per_atom": 111, "magnetic_order": "none"}, "notes_on_the_results": {"notes": ["The basins leave out 3% of the cell, where the density is under 0.001 electrons per bohr³.", "The remaining notes are on the crystal's structure and ground state.", "The crystal's relaxation moved far from the starting structure.", "Its volume ends 7% smaller than in the measured structure from which it began. The calculation leaves out thermal and zero-point expansion."]}, "run_times": {"this_property": ["Our DFT code, r²SCAN+rVV10 single point with Bader charges (80 atoms, 48 k-points): 61 s on 16 vCPUs (Intel Xeon)."]}}